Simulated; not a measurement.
{"formula": "Cs2RbMn2Br7", "space_group": "I4/mmm", "property": "refractive index and optical absorption", "method": {"name": "r²SCAN+U+rVV10 by independent particles, moved to HSE06's gap, without excitons, local fields, phonons or spin–orbit coupling", "program": "dft", "known_error": "We have no test on magnets, and in our tests on 54 other crystals with direct gaps over 1.2 eV, it missed the refractive index measured below the gap by 3% on average."}, "notes": ["In a magnet one shift for all transitions is crude, and those within an ion's own shell, which colour many such crystals, are missing.", "The onsets share the error of HSE06's gap. We have no test on such salts of divalent manganese, and in our tests on ten ionic halides without moments, to which it gave 4 to 6 eV, HSE06 was 1.1 to 2.6 eV narrower than the measured band gap.", "The remaining notes are on the crystal's structure and ground state.", "In our tests on five chlorides and bromides, the gap in r²SCAN with a U was up to 1.5 eV too narrow.", "r²SCAN+U+rVV10 can choose the wrong magnetic order, or give one to a crystal that really has none."], "structure": {"cell": {"a": 5.361, "c": 28.07}, "sites": [["Cs", "4e", 0, 0, 0.1809], ["Rb", "2a", 0, 0, 0], ["Mn", "4e", 0, 0, 0.4033], ["Br", "2b", 0, 0, 0.5], ["Br", "4e", 0, 0, 0.3089], ["Br", "8g", 0, 0.5, 0.0916]], "relaxed_in": "r²SCAN+U+rVV10 (U = 1.7 eV on Mn)", "starting_structure": "a calculated one from the Alexandria database"}, "values": {"refractive_index_at_long_wavelengths": 1.81, "electronic_permittivity": 3.28, "refractive_index_at_589_nm": 1.85, "birefringence_at_long_wavelengths": 0.001, "birefringence_at_589_nm": 0.002, "abbe_number": 28, "onset_of_direct_absorption_at_1_per_μm_eV": 4.82, "onset_above_band_gap_eV": 0.38, "onset_of_direct_absorption_at_10_per_μm_eV": 5.07, "direct_absorption_at_589_nm_per_μm": 0, "efficiency_of_an_ideal_solar_cell_0.5_μm_thick_by_direct_absorption_percent": 0.0}, "ground_state": {"method": "r²SCAN+U+rVV10", "program": "dft", "energy_above_hull_meV_per_atom": 24, "magnetic_order": "antiferromagnetic"}, "notes_on_the_results": {"notes": ["Every transition is moved up by 0.62 eV, which makes the least direct gap 4.64 eV, as in HSE06. The band gap in HSE06 is 4.43 eV, and without phonons nothing is absorbed between the two.", "The transition across r²SCAN+U+rVV10's least direct gap is forbidden or nearly so: its Kane energy 2|p|²/m is under 0.01 eV. The first transition at that point whose mean Kane energy is 1 eV or more lies 0.34 eV higher.", "Some polarisation reaches 1 per μm at 4.75 eV, and at 4.83 eV all of them do, a spread of 0.08 eV. By axis, it is first reached at 4.75 eV across c and 4.83 eV along c.", "Up to 12 eV, the mean ε₂, smoothed by 0.1 eV, has peaks of 2.9 at 5.7 eV, 4.0 at 7.6 eV and 4.2 at 8.9 eV."]}, "run_times": {"this_property": ["HSE06 single point with band energies (24 atoms, 9 k-points, bands at 6 k-points, spin-polarised): 36 s on 32 vCPUs (Intel Xeon).", "r²SCAN+U+rVV10 single point with independent-particle optics (24 atoms, 48 k-points, 24-point k-mesh for the optics, 264 bands, k·p interpolation between the k-points, spin-polarised): 2.8 min on 16 vCPUs (Intel Xeon).", "r²SCAN+U+rVV10 single point with independent-particle optics (24 atoms, 48 k-points, 1 k-point for the optics, 85 empty bands, spin-polarised): 91 s on 16 vCPUs (Intel Xeon).", "Together these used 87 vCPU-minutes."]}}